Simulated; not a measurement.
{"formula": "Sm3Ru", "space_group": "Pnma", "property": "surface energy and work function", "of": {"face": "(0 1 0)", "termination": "Sm, with SmRu at 1.73 Å beneath it as cut"}, "method": {"name": "r²SCAN on a slab", "program": "our DFT code", "known_error": "In our r²SCAN tests, work functions were 0.2 eV too low on average and up to 0.7 (37 faces of 16 crystals), and five elements' mean surface energies within 21% of measurement; compounds' are untested."}, "notes": ["The surface stress is rough: in our test on one face of a metal, it went from 0.8 to 1.9 N/m with the mesh and the thickness.", "The cut breaks 29.5 Sm–Sm (3.64 Å) and 8.4 Sm–Ru (3.35 Å) bonds per nm², for the two new faces together.", "The slab is bare and stoichiometric. A learned potential (PET-OMat) chose its cut and starting positions, from which r²SCAN relaxed it. A reconstruction may have been missed, and no other thickness was tried.", "The remaining notes are on the crystal's structure and ground state.", "Sm is calculated as trivalent, with its 4f electrons held in the core, so their moment and levels are left out. Its PAW file is pslibrary's, regenerated with an added f projector that was set by agreement with VASP."], "values": {"surface_energy_J_per_m2": 0.94, "work_function_eV": 2.63, "tensile_surface_stress_averaged_over_directions_N_per_m": 1.1, "outer_atoms_move_out_from_slab_middle_A": {"Sm": -0.11}}, "structure": {"cell": {"a": 7.336, "b": 9.494, "c": 6.463}, "sites": [["Sm", "4c", 0.0468, 0.25, 0.1394], ["Sm", "8d", 0.1758, 0.0675, 0.6727], ["Ru", "4c", 0.389, 0.25, 0.9603]], "relaxed_in": "r²SCAN", "starting_structure": "a calculated one from the Materials Project", "slab": {"atoms": 32, "thickness_A": 19.0, "surface_cell": {"a": 6.46, "b": 7.34, "gamma": 90.0}}}, "ground_state": {"method": "r²SCAN", "program": "our DFT code", "energy_above_hull_meV_per_atom": 0, "magnetic_order_without_4f_moments": "none"}, "run_times": {"this_property": ["The learned potential PET-OMat, first guess at the structure, which DFT may not use (16 atoms): 14 s on 4 vCPUs (Intel Xeon).", "The learned potential PET-OMat, screening and relaxations of candidate slabs, 3 runs (at most 112 atoms): from 78 s (1 face) to 3.4 min (14 faces) on 16 vCPUs (AMD EPYC), summing to 6.4 min.", "Our DFT code, r²SCAN relaxation in a fixed cell, 3 runs (32 atoms, cell with vacuum): from 71 s (20 k-points, 6 steps) to 2.5 min (24 k-points, 7 steps) on 16 vCPUs (Intel Xeon), summing to 5.1 min.", "Our DFT code, r²SCAN single point, 6 runs: from 68 s (32 atoms, 48 k-points, cell with vacuum) to 2.0 min (32 atoms, 54 k-points, cell with vacuum) on 16 vCPUs (Intel Xeon), summing to 8.8 min.", "Together these used 5.4 vCPU-hours.", "These runs were for 3 cuts of its faces together."]}}